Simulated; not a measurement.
{"film": "amorphous InGaZnO₄ (cooled at 270 K/ps)", "defect": "none", "method": "Plane-wave PAW DFT in VASP 6.6.1, with the potentials In_d, Ga_d_GW, Zn, O and H, at 450 eV, in a periodic amorphous cell of about 72 metal atoms, made self-consistent at the one k-point (¼, ¼, ¼). Each run begins with a rough one in PBEsol, which in a charged cell gives a BRMIX warning, as it starts from neutral atoms. Every run is a single point at a structure that r²SCAN relaxed in our DFT code, in a cell that a learned potential had quenched. r²SCAN and LAK are meta-GGAs, and HSE06 is a screened hybrid. A shift is a core electron's binding energy, as XPS sees it, less its element's mean in the perfect cell. An initial-state shift has no hole, and is that of the depth of r²SCAN's 1s level, for the metals too. A shift with the hole comes from the cost in total energy of taking an electron from one atom's O 1s, In 3d, Ga 2p or Zn 2p shell and out of the cell, while the valence electrons relax, without spin, and the atoms and the other core electrons are held. That cost less the 1s level's depth is set against its mean over eight O, or two atoms of that metal, drawn at random from the perfect cell, and the difference is added to the initial-state shift. So a cell's drawn atoms of one element have the same mean shift in every method, and the methods' agreement on the metals is partly by construction. The crystals were relaxed in r²SCAN in VASP, and then run likewise. In, Ga and Zn count as bonded to O within 2.65, 2.35 and 2.5 Å, and to H within 2.45, 2.2 and 2.25, and H to O within 1.3.", "film's_making": "The film is modelled by 8 cubic, periodic and stoichiometric cells of 168 atoms, with no surface and no hydrogen of their own. A learned potential cooled each from a melt, at 270 K/ps from 1,900 to 700 K, at no pressure. r²SCAN relaxed the cells to zero pressure, though a cube keeps a shear stress of about 1 GPa, and aged them: it put a vacancy (neutral, and +2) or a proton at each O, or a hydride beside each metal atom, relaxed, undid that and relaxed again, and kept any form that was over 0.04 eV lower with no O–O or metal–metal bond. A wider search can still find lower ones. A sputtered or ALD film isn't made so, and its structure may differ.", "known_errors": "An initial-state shift can have the wrong sign beside a defect: in our first 450 or so defects, r²SCAN's hole added 0.4 to 1.0 eV at a hydroxyl, and took 0.3 to 1.0 eV from a metal with trapped electrons, 0.2 ± 0.1 from a hydride's metal and 0.1 ± 0.2 from an O beside a vacancy. Beside a charged defect that was alone, with no free carriers, the shifts would be roughly 0.2 eV higher for each positive charge and lower for each negative one, which can be 100% of them, and that isn't added. The few drawn atoms leave the zero of the shifts with a hole unsure by about 0.04 eV, or 8% of a shift of 0.5 eV. In five defects' cells, a cutoff of 600 eV or four k-points moved r²SCAN's shifts by at most 0.01 eV, or 2% of their mean size. Between gases, such shifts were within about 5% of those of PySCF with all electrons, though each metal had only two or three gases. No larger cell was tried, and no second code has repeated a film.", "lab_check": "Against hydroxyls' measured O 1s shifts in eight crystalline hydroxides and oxyhydroxides, r²SCAN's were 14% (0.16 eV) off on average, mostly too small, which passes our bar of 25%. LAK's and HSE06's were 12% off. In amorphous InGaZnO₄, ZnGa₂O₄ and ZnAl₂O₄, seven separations of O 1s from a metal's line, less the same in that metal's own oxide, were 92% (0.23 eV) off in r²SCAN, which misses that bar, though the sources themselves scatter by 0.1 to 0.3 eV. The shifts of metal–metal bonds in GaSe and InSe had the right sign and were 33% too small, but are too few for a test. No shift at a vacancy or a hydride was checked.", "summary_of": "XPS shifts", "density_g/cm³": 5.75, "cells": 8, "the Ga 2p shift of an atom drawn at random, with the hole, in eV": {"values": 16, "mean": {"r²SCAN": 0.07, "LAK": 0.07, "HSE06": 0.07}, "standard_deviation": {"r²SCAN": 0.24, "LAK": 0.24, "HSE06": 0.25}, "least": {"r²SCAN": -0.35, "LAK": -0.37, "HSE06": -0.38}, "most": {"r²SCAN": 0.59, "LAK": 0.61, "HSE06": 0.6}, "mean_by_the_atom's_neighbours,_or_for_a_hydroxyl's_H_by_its_O's": {"4 O (10 values)": {"r²SCAN": 0.13, "LAK": 0.12, "HSE06": 0.13}, "5 O (6 values)": {"r²SCAN": -0.02, "LAK": -0.01, "HSE06": -0.02}}}, "the In 3d shift of an atom drawn at random, with the hole, in eV": {"values": 16, "mean": {"r²SCAN": 0.09, "LAK": 0.09, "HSE06": 0.09}, "standard_deviation": {"r²SCAN": 0.23, "LAK": 0.24, "HSE06": 0.25}, "least": {"r²SCAN": -0.25, "LAK": -0.27, "HSE06": -0.29}, "most": {"r²SCAN": 0.55, "LAK": 0.55, "HSE06": 0.58}, "mean_by_the_atom's_neighbours,_or_for_a_hydroxyl's_H_by_its_O's": {"5 O (10 values)": {"r²SCAN": 0.18, "LAK": 0.18, "HSE06": 0.19}, "6 O (6 values)": {"r²SCAN": -0.08, "LAK": -0.07, "HSE06": -0.09}}}, "the O 1s shift of an atom drawn at random, with the hole, in eV": {"values": 64, "mean": {"r²SCAN": 0.04, "LAK": 0.04, "HSE06": 0.04}, "standard_deviation": {"r²SCAN": 0.45, "LAK": 0.45, "HSE06": 0.46}, "least": {"r²SCAN": -1.09, "LAK": -1.12, "HSE06": -1.15}, "most": {"r²SCAN": 1.15, "LAK": 1.18, "HSE06": 1.21}, "mean_by_the_atom's_neighbours,_or_for_a_hydroxyl's_H_by_its_O's": {"Ga2Zn (3 values)": {"r²SCAN": 0.28, "LAK": 0.29, "HSE06": 0.28}, "Ga3 (4 values)": {"r²SCAN": 0.4, "LAK": 0.42, "HSE06": 0.42}, "In2Ga (8 values)": {"r²SCAN": -0.07, "LAK": -0.05, "HSE06": -0.06}, "In2GaZn (3 values)": {"r²SCAN": 0.21, "LAK": 0.22, "HSE06": 0.22}, "In2Zn2 (3 values)": {"r²SCAN": 0.28, "LAK": 0.27, "HSE06": 0.28}, "In3Zn (5 values)": {"r²SCAN": -0.09, "LAK": -0.09, "HSE06": -0.09}, "InGa2 (5 values)": {"r²SCAN": 0.42, "LAK": 0.45, "HSE06": 0.45}, "InGaZn (6 values)": {"r²SCAN": -0.04, "LAK": -0.04, "HSE06": -0.05}, "InGaZn2 (7 values)": {"r²SCAN": 0.22, "LAK": 0.2, "HSE06": 0.21}, "InZn2 (3 values)": {"r²SCAN": -0.85, "LAK": -0.89, "HSE06": -0.9}, "InZn3 (5 values)": {"r²SCAN": -0.04, "LAK": -0.07, "HSE06": -0.06}}}, "the Zn 2p shift of an atom drawn at random, with the hole, in eV": {"values": 16, "mean": {"r²SCAN": -0.05, "LAK": -0.05, "HSE06": -0.05}, "standard_deviation": {"r²SCAN": 0.29, "LAK": 0.29, "HSE06": 0.29}, "least": {"r²SCAN": -0.53, "LAK": -0.54, "HSE06": -0.53}, "most": {"r²SCAN": 0.55, "LAK": 0.57, "HSE06": 0.57}}, "the binding energy of O 1s less Ga 2p's, less the same in crystalline β-Ga₂O₃, in eV": {"values": 8, "mean": {"r²SCAN": -0.36, "LAK": -0.34, "HSE06": -0.37}, "standard_deviation": {"r²SCAN": 0.09, "LAK": 0.09, "HSE06": 0.08}, "least": {"r²SCAN": -0.5, "LAK": -0.5, "HSE06": -0.52}, "most": {"r²SCAN": -0.23, "LAK": -0.22, "HSE06": -0.27}}, "the binding energy of O 1s less In 3d's, less the same in crystalline In₂O₃, in eV": {"values": 8, "mean": {"r²SCAN": 0.11, "LAK": 0.1, "HSE06": 0.07}, "standard_deviation": {"r²SCAN": 0.07, "LAK": 0.08, "HSE06": 0.07}, "least": {"r²SCAN": -0.01, "LAK": -0.03, "HSE06": -0.03}, "most": {"r²SCAN": 0.21, "LAK": 0.21, "HSE06": 0.16}}, "the binding energy of O 1s less Zn 2p's, less the same in crystalline ZnO, in eV": {"values": 8, "mean": {"r²SCAN": -0.39, "LAK": -0.35, "HSE06": -0.35}, "standard_deviation": {"r²SCAN": 0.11, "LAK": 0.11, "HSE06": 0.1}, "least": {"r²SCAN": -0.64, "LAK": -0.6, "HSE06": -0.57}, "most": {"r²SCAN": -0.31, "LAK": -0.28, "HSE06": -0.26}}}